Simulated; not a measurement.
{"formula": "Au3Al", "space_group": "Pmmn", "property": "Mössbauer parameters", "of": {"nucleus": "197Au"}, "method": {"name": "r²SCAN", "program": "dft", "known_error": "Those of linear gold(I) were 11 to 38% too small, and those of square-planar gold(III) up to 1.9 mm/s off, most of all where the measured one is near zero."}, "notes": ["Spin–orbit coupling is left out, which can move the gradients at and beside Au. In our tests it moved some heavy elements' by next to nothing, and Bi's in Bi₂Se₃ by over half."], "caution": "Some of these results are doubtful; see the notes after them.", "values": {"sites": {"Au1": {"isomer_shift_mm_per_s": null, "quadrupole_splitting_mm_per_s": -0.95, "Vzz_1e21_V_per_m2": -8.25, "asymmetry": 0.71, "Vzz_axis": "along c"}, "Au2": {"isomer_shift_mm_per_s": null, "quadrupole_splitting_mm_per_s": 0.49, "Vzz_1e21_V_per_m2": 4.38, "asymmetry": 0.64, "Vzz_axis": "along its bonds to Al and Au"}}}, "structure": {"origin_choice": 2, "cell": {"a": 4.518, "b": 5.758, "c": 5.16}, "sites": [["Au", "2a", 0.25, 0.25, 0.1315], ["Au", "4e", 0.25, 0.0011, 0.6639], ["Al", "2b", 0.25, 0.75, 0.1904]], "relaxed_in": "r²SCAN", "starting_structure": "a calculated one from the Alexandria database"}, "ground_state": {"method": "r²SCAN", "program": "dft", "energy_above_hull_meV_per_atom": 42, "magnetic_order": "none"}, "notes_on_the_results": {"notes": ["The parameters are for atoms at rest. Velocities are for the γ ray of 77.3 keV. The splitting has the sign of eQVzz, for the ground level's tabulated quadrupole moment Q of +547 mb (Stone, IAEA, INDC(NDS)-0833, 2021). A site's number counts its element's sites in the structure's order.", "At Au1 the isomer shift comes out as +0.61 mm/s.", "At Au1, a coarser mesh of k-points changes the quadrupole splitting by 0.04 mm/s.", "At Au2 the isomer shift comes out as +0.73 mm/s.", "At Au2, a coarser mesh of k-points changes the quadrupole splitting by 0.03 mm/s.", "By Löwdin's projections in the DFT code, Au1's d orbitals hold 9.69 electrons, and dxy + dx²−y² − (dxz + dyz)/2 − dz² is −0.02, with z along the axis of Vzz; Au2's d orbitals hold 9.69 electrons, and dxy + dx²−y² − (dxz + dyz)/2 − dz² is −0.04, with z along the axis of Vzz. These counts move charge from anions to cations, so they compare only between sites with like neighbours, and to about 0.03 electron. A positive imbalance makes Vzz more positive, but uneven p orbitals, which aren't counted, often outweigh it.", "The isomer shift is against a source in Pt, from the density at the nucleus by a straight line that is fitted to the measured shifts of 12 sites. It misses those by nearly a fifth of their range, so the shift isn't given as a value.", "The remaining notes are on the crystal's structure and ground state.", "Another structure of this formula, one built by analogy with a form of Ag₃Al, in space group R3, lies 13 meV per atom below the crystal."]}, "run_times": {"this_property": ["r²SCAN single point with electric field gradients (8 atoms, 2,860 k-points): 46 s on 4 vCPUs (Intel Xeon).", "r²SCAN single point with electric field gradients on a coarser k-mesh as a check (8 atoms, 1,440 k-points): 96 s on 4 vCPUs (Intel Xeon).", "r²SCAN single point (8 atoms, 672 k-points): 53 s on 4 vCPUs (Intel Xeon).", "Together these used 13 vCPU-minutes."]}}